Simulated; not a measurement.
{"formula": "C5H13Cl3N2Zn", "space_group": "P2_1", "property": "band gap under pressure", "method": {"name": "r²SCAN+rVV10, from cells of slightly less and more volume with the shape and atoms relaxed, at 0 K", "program": "dft", "known_error": "In our tests of r²SCAN on nine mostly stiff crystals without moments, the gap's dE/d ln V was on average 1.0 eV from the measured one and its dE/dP 7 meV per GPa, though a soft crystal's error per GPa can be many times that."}, "notes": ["Its molecules, chains or layers are only weakly bound to one another, so the modulus, and any slope per GPa, is rough.", "The remaining notes are on the crystal's structure and ground state.", "In a crystal of molecules, the gap in r²SCAN+rVV10 was typically 35 to 45% narrower than by G₀W₀ in our tests."], "values": {"gap_slope_with_pressure_meV_per_GPa": 110, "gap_slope_with_log_volume_eV": -1.61, "least_direct_gap_slope_with_log_volume_eV": -1.76, "hydrostatic_bulk_modulus_GPa": 14.7}, "structure": {"cell": {"a": 6.861, "b": 7.991, "c": 9.605, "beta": 105.01}, "sites": [["N", "2a", 0.1207, 0, 0.2343], ["N", "2a", 0.3206, 0.3175, 0.3025], ["H", "2a", 0.0366, 0.5711, 0.6137], ["H", "2a", 0.0062, 0.3313, 0.2539], ["H", "2a", 0.0065, 0.0375, 0.1483], ["H", "2a", 0.1309, 0.3504, 0.4405], ["H", "2a", 0.227, 0.0529, 0.4547], ["H", "2a", 0.214, 0.265, 0.0842], ["H", "2a", 0.3138, 0.967, 0.0989], ["H", "2a", 0.3273, 0.4431, 0.2808], ["H", "2a", 0.3367, 0.7079, 0.7765], ["H", "2a", 0.4421, 0.2895, 0.3887], ["H", "2a", 0.4368, 0.9875, 0.2835], ["H", "2a", 0.4588, 0.7066, 0.9634], ["H", "2a", 0.4396, 0.8956, 0.8649], ["Zn", "2a", 0.065, 0.7526, 0.2597], ["C", "2a", 0.1078, 0.0964, 0.3628], ["C", "2a", 0.1277, 0.2825, 0.3417], ["C", "2a", 0.3125, 0.0354, 0.197], ["C", "2a", 0.3391, 0.2209, 0.1717], ["C", "2a", 0.4614, 0.7604, 0.8598], ["Cl", "2a", 0.1532, 0.6129, 0.081], ["Cl", "2a", 0.2541, 0.2257, 0.7356], ["Cl", "2a", 0.2978, 0.6763, 0.4658]], "relaxed_in": "r²SCAN+rVV10", "starting_structure": "a measured one from the Crystallography Open Database"}, "ground_state": {"method": "r²SCAN+rVV10", "program": "dft", "energy_above_hull_meV_per_atom": 85, "band_gap_eV": 5.68, "magnetic_order": "none"}, "notes_on_the_results": {"notes": ["With 2% less and more volume (steps of 0.02 in ln V), and the shape and atoms relaxed, the pressure changes by +0.32 and −0.27 GPa, which is a bulk modulus of 14.7 GPa. Each 1% of volume changes a by 0.60%, b by 0.28% and c by 0.15%, and the angles too.", "The r²SCAN+rVV10 gap changes by +32 meV when squeezed and by −32 meV when stretched, so dE/d ln V is −1.61 eV and dE/dP is 109.6 meV per GPa.", "The least direct gap changes by +35 meV when squeezed and by −35 meV when stretched, so its dE/d ln V is −1.76 eV and its dE/dP is 119.8 meV per GPa.", "The remaining notes are on the crystal's structure and ground state.", "Its volume ends 5% smaller than in the measured structure from which it began. The calculation leaves out thermal and zero-point expansion."]}, "run_times": {"this_property": ["r²SCAN+rVV10 relaxation in a fixed cell, 9 runs (48 atoms, 72 k-points): from 29 s (1 step) to 86 s (6 steps) on 16 vCPUs (Intel Xeon), summing to 7.6 min.", "r²SCAN+rVV10 single point with band energies, 3 runs (48 atoms, 24 k-points): from 18 s to 38 s (both of those: bands at 48 k-points) on 16 vCPUs (Intel Xeon), summing to 78 s.", "Together these used 2.4 vCPU-hours."]}}